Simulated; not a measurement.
{"formula": "Sc6InSi2", "space_group": "Immm", "property": "magnetic moments under pressure", "method": {"name": "r²SCAN, from cells of slightly less and more volume with the shape and atoms relaxed, at 0 K", "program": "dft", "known_error": "In our tests of r²SCAN on three strongly magnetic metals, the net moment's fall with pressure was within 12% of the measured one in two of them, but three times too small in YFe₂, and in 29 crystals whose d ln m/d ln V was 1 or more, another meta-GGA found no magnetic order in half, and typically differed by a factor of two in the rest."}, "caution": "The crystal's structure or ground state is in some doubt; see the notes after the results.", "values": {"log_moment_slope_with_log_volume": 0.55, "hydrostatic_bulk_modulus_GPa": 78.9}, "structure": {"cell": {"a": 8.834, "b": 8.815, "c": 9.864}, "sites": [["Sc", "8l", 0, 0.2976, 0.3213], ["Sc", "8m", 0.2058, 0, 0.2447], ["Sc", "8n", 0.1899, 0.2822, 0], ["In", "2a", 0, 0, 0], ["In", "2c", 0.5, 0.5, 0], ["Si", "4e", 0.3538, 0, 0], ["Si", "4j", 0.5, 0, 0.3791]], "relaxed_in": "r²SCAN", "starting_structure": "a calculated one from the Alexandria database"}, "ground_state": {"method": "r²SCAN", "program": "dft", "energy_above_hull_meV_per_atom": 40, "magnetic_order": "ferromagnetic", "kind_of_order_is_decided_in_this_method": false}, "notes_on_the_results": {"notes": ["With 2% less and more volume (steps of 0.02 in ln V), and the shape and atoms relaxed, in the same magnetic order, the pressure changes by +1.64 and −1.51 GPa, which is a bulk modulus of 78.9 GPa. Each 1% of volume changes a by 0.36%, b by 0.33% and c by 0.31%.", "The integral of the spin density's size, which is 0.28 μB per atom, changes by −1.14% when squeezed and by +1.06% when stretched, so d ln m/d ln V is 0.55. The net moment changes by −0.018 and +0.016 μB per formula unit.", "The remaining notes are on the crystal's structure and ground state.", "The magnetic order is undecided, since the lowest states are too close to rank with confidence. DFT often gives a metal weak moments that the real one lacks, so this one's may not be real."]}, "run_times": {"this_property": ["r²SCAN relaxation in a fixed cell, 6 runs (18 atoms, 256 k-points, spin-polarised): from 95 s (2 steps) to 3.6 min (5 steps) on 16 vCPUs (Intel Xeon), summing to 15 min."]}}